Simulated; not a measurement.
{"formula": "Cu3S2F2", "space_group": "P2_1/c", "property": "electric field gradients and quadrupole couplings", "method": {"name": "r²SCAN", "program": "dft", "known_error": "In our tests on 74 crystals, none a known magnet or with a U, 83 quadrupole couplings lay typically 10% from the measured ones, but small ones can be far off, and in four salts with nearly degenerate d orbitals Fe's Mössbauer splittings were mostly 1.6 to 3 times too large."}, "notes": ["The gradients are for atoms at rest. Vzz is the tensor's principal value of largest size. A coupling is the size of eQVzz/h, for the isotope's tabulated quadrupole moment Q (Stone, IAEA, INDC(NDS)-0833, 2021). A site's number counts its element's sites in the structure's order.", "The gradients are those of the magnetic state, whose order, uneven filling of the orbitals or slight distortion can give a site a gradient or an asymmetry that the structure's symmetry forbids. Where it makes a site's atoms differ, the largest is given. An NQR line leaves out the hyperfine field of that order, which would split it.", "The remaining notes are on the crystal's structure and ground state.", "r²SCAN can give a metal moments that are too large, or that the real one lacks, and can choose the wrong order."], "caution": "Some of these results are doubtful; see the notes after them.", "values": {"sites": {"Cu1": {"Vzz_1e21_V_per_m2": 3.82, "asymmetry": 0.91, "Vzz_axis": "towards a neighbouring F", "isotope": "63Cu", "quadrupole_coupling_size_MHz": 20.3, "highest_NQR_line_MHz": 11.5}, "Cu2": {"Vzz_1e21_V_per_m2": -5.42, "asymmetry": 0.57, "Vzz_axis": "at 66° to its shortest bond (to F)", "isotope": "63Cu", "quadrupole_coupling_size_MHz": 28.8, "highest_NQR_line_MHz": 15.2}, "S": {"Vzz_1e21_V_per_m2": 9.08, "asymmetry": 0.46, "isotope": "33S", "quadrupole_coupling_size_MHz": 15.2, "highest_NQR_line_MHz": 7.88}, "F": {"Vzz_1e21_V_per_m2": 12.9, "asymmetry": 0.18}}}, "structure": {"cell": {"a": 5.289, "b": 7.77, "c": 6.113, "beta": 120.34}, "sites": [["Cu", "2a", 0, 0, 0], ["Cu", "4e", 0.3434, 0.0821, 0.7012], ["S", "4e", 0.4019, 0.1562, 0.0774], ["F", "4e", 0.1408, 0.517, 0.8611]], "relaxed_in": "r²SCAN", "starting_structure": "a calculated one from the Alexandria database"}, "ground_state": {"method": "r²SCAN", "program": "dft", "energy_above_hull_meV_per_atom": 119, "magnetic_order": "antiferromagnetic"}, "notes_on_the_results": {"notes": ["By Löwdin's projections, Cu1's d orbitals hold 9.44 electrons, and dxy + dx²−y² − (dxz + dyz)/2 − dz² is +0.26, with z along the axis of Vzz; Cu2's d orbitals hold 9.54 electrons, and dxy + dx²−y² − (dxz + dyz)/2 − dz² is −0.30, with z along the axis of Vzz. These counts move charge from anions to cations, so they compare only between sites with like neighbours, and to about 0.03 electron. A positive imbalance makes Vzz more positive, but uneven p orbitals, which aren't counted, often outweigh it.", "At S and F, a coarser mesh of k-points may change the gradient by up to a quarter, or by 0.04 × 10²¹ V/m² where it is small.", "Where the asymmetry is near 1, Vzz's sign and axis say little.", "The remaining notes are on the crystal's structure and ground state.", "The ground state's bands, in r²SCAN, touch or overlap only slightly, and that functional can close a real gap."]}, "run_times": {"this_property": ["r²SCAN single point with electric field gradients, 2 runs (28 atoms, spin-polarised): 1.8 min (126 k-points) and 2.8 min (240 k-points) on 16 vCPUs (AMD EPYC).", "r²SCAN single point (28 atoms, 192 k-points, spin-polarised): 2.9 min on 16 vCPUs (AMD EPYC).", "Together these used 2.0 vCPU-hours."]}}